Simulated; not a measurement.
{"reaction": "GaCl3(thf) → GaCl3 + THF", "what": "Loss of thf from trichloro(tetrahydrofuran)gallium as a neutral molecule, in the gas", "ligands": {"thf": "tetrahydrofuran"}, "about": "Each species is calculated as one uncharged molecule in vacuum, in its lowest form found, whatever its form in a real solid, liquid or vapour. Molecules are chosen to fill series, and some have never been made.", "series": ["Loss of thf from MCl3(thf) as a neutral molecule, in the gas", "Loss of L from GaCl3L as a neutral molecule, in the gas", "Loss of thf from Ga(thf)Z3 as a neutral molecule, in the gas"], "method": {"program": "The DFT code, in Gaussian basis sets, with all electrons and scalar relativity (X2C).", "structures": "Shapes, conformers and spins were searched with the learned potential OrbMol-v2. The lowest few of each spin were then relaxed in PBE0-D3(BJ), which also gave the harmonic vibrations. That used x2c-TZVPPall on C and H, and the energies' basis on other atoms.", "energies": "Single points on those structures, each with a search for lower electronic states, in x2c-TZVPPall (quadruple zeta from K on) with added diffuse functions, and with no counterpoise correction. Open shells are unrestricted, and so is a singlet where that lowers it. Each species has the spin that is lowest in ωB97M-V, which is the main method. ωB97M(2) is a double hybrid.", "CCSD(T)": "On restricted Hartree–Fock orbitals, in x2c-TZVPPall, plus MP2's change on going to x2c-QZVPPall with added diffuse functions. Hf to Hg instead have cc-pwCVTZ-PP and cc-pwCVQZ-PP, with core potentials. The valence is correlated, with any shells just under it, and the rest is frozen. It isn't extrapolated to a complete basis.", "thermal_terms": "An ideal gas at 1 bar, of rigid rotors with PBE0-D3(BJ)'s unscaled harmonic vibrations. The entropy of modes under about 100 cm⁻¹ is damped by Grimme's formula. Only one conformer counts, so entropies and free energies of floppy molecules are rough. All the methods share these terms, and the spin–orbit shift.", "charges_and_bond_orders": "Intrinsic charges and spin populations come from the DFT code's own form of intrinsic atomic orbitals, and bond orders are Wiberg–Mayer indices in similar orbitals.", "spin_orbit_coupling": "Only degenerate radicals' first-order lowering is counted, from their PBE0 orbitals, or for a free atom from the DFT code's built-in PBE atom."}, "check_against_measurements": "On 25 measured binding enthalpies of neutral ligands (mostly CO on transition metals, and amines and ethers on group 13), ωB97M-V is off by a mean of 13 kJ/mol (12%), and misses the marks that were set beforehand. Its changes between like molecules are 52% off, and 23 of the 27 clear ones have the right sign. The other methods' mean errors are PBE0-D3(BJ) 14% (a miss), r²SCAN-D4 17% (a miss), ωB97M(2) 27% (a miss), CCSD(T) 9.9% on 18. CCSD(T)'s leaves out 2 cases with a free Cu atom or opposed spins, withheld by a rule made after this check showed that such values can be far off.", "check_of_the_search": "Of 139 random reactions that were searched again, with 2.5 times the effort and other random starts, 0 of 263 species and 2 of 32 saddles came out over 4 kJ/mol lower. The largest fall in a barrier was 41 kJ/mol (13%). The reaction enthalpies moved by a mean of 0.1 kJ/mol (0.04%). That leaves out 1 whose repeat hadn't ended.", "products_less_reactants": {"enthalpy_at_298_K_kJ_per_mol": {"ωB97M-V": 117.7, "PBE0-D3(BJ)": 110.4, "r²SCAN-D4": 116.0, "ωB97M(2)": 120.0, "CCSD(T)": 120.2}, "agreement": "The 5 values agree on its sign. They span 10 kJ/mol, or 8% of ωB97M-V's.", "its_parts_kJ_per_mol": {"ωB97M-V electronic energy": 125.2, "spin–orbit shift": 0.0, "PBE0-D3(BJ) zero-point energy": -6.8, "heating to 298 K": -0.7}, "PBE0-D3(BJ)_entropy_at_298_K_J_per_mol_K": 160, "ωB97M-V_Gibbs_energy_at_1_bar_kJ_per_mol": {"298 K": 70, "500 K": 36, "700 K": 3}, "D3(BJ)_dispersion's_part_of_PBE0's_value_kJ_per_mol": 18.7}, "the_broken_bond_in_PBE0-D3(BJ)": {"ligand": "thf", "distances_Å": {"Ga–O": 2.003}, "bond_order": 0.37, "relaxed_force_constant_N_per_m": 116, "ligand's_intrinsic_charge_e": 0.25, "ligand's_Bader_charge_e": 0.1, "electronic_energy_to_part_the_unrelaxed_fragments_kJ_per_mol": 148, "their_relaxation_afterwards_kJ_per_mol": {"the rest": -25, "the ligand": -5}}, "ceilings_on_the_rate": {"method": "A rough ceiling, as no path was searched: the equilibrium constant, times the rate at which the two products would rejoin if every collision of hard spheres 5 Å across did so, and at most kT/h. A barrier to rejoining, a change of spin or the need to line up makes the real rate lower, perhaps by powers of ten. It's the forward rate alone, in the high-pressure limit, so a small molecule at a reactor's pressure can be far slower, and a surface far faster. The rates aren't checked against measurements, and an error of 10 kJ/mol changes one 8-fold at 300 °C. The methods share their entropies, whose error can be tenfold too, and isn't in the spread.", "200 °C": {"log10_of_the_rate_per_s": {"ωB97M-V": 5.2, "PBE0-D3(BJ)": 6.1, "r²SCAN-D4": 5.4, "ωB97M(2)": 5.0, "CCSD(T)": 5.0}, "spread_across_methods_in_powers_of_ten": 1.1, "in_ωB97M-V": {"set_by": "the products' parting", "ΔH_kJ_per_mol": 115, "log10_of_the_prefactor_of_exp(−ΔH/RT)_per_s": 17.9}}, "300 °C": {"log10_of_the_rate_per_s": {"ωB97M-V": 7.5, "PBE0-D3(BJ)": 8.2, "r²SCAN-D4": 7.7, "ωB97M(2)": 7.3, "CCSD(T)": 7.3}, "spread_across_methods_in_powers_of_ten": 0.9, "in_ωB97M-V": {"set_by": "the products' parting", "ΔH_kJ_per_mol": 113, "log10_of_the_prefactor_of_exp(−ΔH/RT)_per_s": 17.8}}, "400 °C": {"log10_of_the_rate_per_s": {"ωB97M-V": 9.1, "PBE0-D3(BJ)": 9.7, "r²SCAN-D4": 9.2, "ωB97M(2)": 8.9, "CCSD(T)": 8.9}, "spread_across_methods_in_powers_of_ten": 0.8, "in_ωB97M-V": {"set_by": "the products' parting", "ΔH_kJ_per_mol": 112, "log10_of_the_prefactor_of_exp(−ΔH/RT)_per_s": 17.8}}}, "species": [{"species": "GaCl3(thf)", "name": "trichloro(tetrahydrofuran)gallium", "formula": "C4H8Cl3GaO", "spin": "singlet", "starts_relaxed": {"by the learned potential": 32, "by DFT, until clearly higher": 3}, "in_PBE0-D3(BJ)": {"bonds_to_the_centre": [{"ligand": "Cl", "count": 1, "distances_Å": {"Ga–Cl": 2.153}, "bond_order": 0.87, "relaxed_force_constant_N_per_m": 215, "ligand's_intrinsic_charge_e": -0.37}, {"ligand": "Cl", "count": 2, "distances_Å": {"Ga–Cl": 2.137}, "bond_order": 0.9, "relaxed_force_constant_N_per_m": 234, "ligand's_intrinsic_charge_e": -0.34}, {"ligand": "thf", "count": 1, "distances_Å": {"Ga–O": 2.003}, "bond_order": 0.37, "relaxed_force_constant_N_per_m": 116, "ligand's_intrinsic_charge_e": 0.25}], "angles_degrees": {"Cl–Ga–Cl": [116, 119], "Cl–Ga–O": [99, 101]}, "centre's_charge_e": {"intrinsic": 0.81, "Bader": 1.71}, "dipole_moment_D": 6.74, "highest_filled_level_eV": -8.57, "orbital_gap_eV": 7.78, "zero_point_energy_kJ_per_mol": 324.3, "entropy_at_298_K_J_per_mol_K": 462, "strongest_harmonic_infrared_bands_[cm⁻¹,km/mol]": [[297, 33], [420, 82], [434, 81], [888, 105], [1056, 86]], "atoms_Å": "Ga 0.000 0.000 0.000; Cl 1.934 0.932 0.171; Cl -0.987 0.223 -1.882; Cl -0.240 -1.834 1.069; C -0.542 2.802 2.845; C -1.503 3.450 1.855; C -1.315 2.597 0.622; O -1.054 1.263 1.143; C -0.729 1.330 2.563; H -0.762 3.048 3.882; H 0.486 3.098 2.628; H -1.274 4.496 1.657; H -2.531 3.384 2.215; H -0.447 2.907 0.036; H -2.185 2.522 -0.026; H -1.573 0.897 3.101; H 0.160 0.725 2.735"}}, {"species": "GaCl3", "name": "gallium trichloride", "formula": "Cl3Ga", "spin": "singlet", "starts_relaxed": {"by the learned potential": 16, "by DFT, until clearly higher": 3}, "in_PBE0-D3(BJ)": {"bonds_to_the_centre": [{"ligand": "Cl", "count": 3, "distances_Å": {"Ga–Cl": 2.102}, "bond_order": 1.0, "relaxed_force_constant_N_per_m": 270, "ligand's_intrinsic_charge_e": -0.28}], "angles_degrees": {"Cl–Ga–Cl": [120]}, "centre's_charge_e": {"intrinsic": 0.84, "Bader": 1.62}, "dipole_moment_D": 0.01, "highest_filled_level_eV": -9.49, "orbital_gap_eV": 7.36, "zero_point_energy_kJ_per_mol": 10.2, "entropy_at_298_K_J_per_mol_K": 325, "strongest_harmonic_infrared_bands_[cm⁻¹,km/mol]": [[124, 14], [140, 11], [467, 178]], "atoms_Å": "Ga 0.000 0.000 0.000; Cl 0.460 -2.047 0.132; Cl -1.877 0.615 -0.720; Cl 1.421 1.433 0.589"}}, {"species": "THF", "name": "tetrahydrofuran", "formula": "C4H8O", "smiles": "C1CCOC1", "spin": "singlet"}], "run_times": ["search over shapes, conformers and spins, with the learned potential OrbMol-v2, 3 runs (4 to 17 atoms): 16 to 65 s each on 4 vCPUs (AMD EPYC, Intel Xeon).", "PBE0-D3(BJ) relaxations and vibrations, in the DFT code (17 atoms): 258 s on 8 vCPUs (AMD EPYC).", "single points in four functionals, with PBE0's charges and bond orders, in the DFT code (17 atoms): 122 s on 8 vCPUs (AMD EPYC).", "PBE0-D3(BJ) relaxations and vibrations, in the DFT code, 2 runs (4 to 13 atoms): 22 to 84 s each on 4 vCPUs (AMD EPYC).", "single points in four functionals, with PBE0's charges and bond orders, in the DFT code, 2 runs (4 to 13 atoms): 20 to 46 s each on 4 vCPUs (AMD EPYC).", "CCSD(T) in a triple-zeta basis, and MP2 in a quadruple-zeta one, in the DFT code (17 atoms): 364 s on 32 vCPUs (AMD EPYC).", "CCSD(T) in a triple-zeta basis, and MP2 in a quadruple-zeta one, in the DFT code (4 atoms): 9 s on 8 vCPUs (AMD EPYC).", "CCSD(T) in a triple-zeta basis, and MP2 in a quadruple-zeta one, in the DFT code (13 atoms): 18 s on 16 vCPUs (AMD EPYC).", "PBE0-D3(BJ) single points of the two unrelaxed fragments, in the DFT code (4 atoms): 11 s on 4 vCPUs (AMD EPYC)."]}